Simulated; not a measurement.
{"film": "amorphous In–Ga–Zn oxide (In:Ga:Zn = 4:2:3)", "defect": "one added H", "method": "Plane-wave PAW DFT in VASP 6.6.1, with the potentials In_d, Ga_d_GW, Zn, O and H, at 450 eV, in a periodic amorphous cell of about 72 metal atoms, made self-consistent at the one k-point (¼, ¼, ¼). Each run begins with a rough one in PBEsol, which in a charged cell gives a BRMIX warning, as it starts from neutral atoms. Every run is a single point at a structure that r²SCAN relaxed in our DFT code, in a cell that a learned potential had quenched. A defect's structure is a minimum from a search about one site. It needn't be the lowest there, nor its charge the stable one. The cell has one defect for about 100 O, and a uniform background cancels any charge. Its O are matched to the perfect film's by the least movement, which also names any vacant site, and a distance from the defect is from the nearest of that site and its H. r²SCAN and LAK are meta-GGAs, and HSE06 is a screened hybrid. A shift is a core electron's binding energy, as XPS sees it, less its element's mean in the perfect cell. An initial-state shift has no hole, and is that of the depth of r²SCAN's 1s level, for the metals too. A shift with the hole comes from the cost in total energy of taking an electron from one atom's O 1s, In 3d, Ga 2p or Zn 2p shell and out of the cell, while the valence electrons relax, without spin, and the atoms and the other core electrons are held. That cost less the 1s level's depth is set against its mean over eight O, or two atoms of that metal, drawn at random from the perfect cell, and the difference is added to the initial-state shift. A defect's cell is aligned with the perfect one on the levels of the half of the atoms that lie furthest from the defect. The atoms described are any hydroxyl's O, the nearest metal to any H on metal and, where electrons are trapped, the nearby metal or pair of metals whose spheres gain most s electrons in r²SCAN. Beside an H, those must also match the metals that hold the electrons in our DFT code. If that leaves no O or no metal, the most changed one is added, which is that within 4 Å whose 1s level the defect moves most, up or down. In, Ga and Zn count as bonded to O within 2.65, 2.35 and 2.5 Å, and to H within 2.45, 2.2 and 2.25, and H to O within 1.3.", "film's_making": "The film is modelled by 6 cubic, periodic and stoichiometric cells of 168 atoms, with no surface and no hydrogen of their own. A learned potential cooled each from a melt, at 10 K/ps from 1,900 to 700 K, at no pressure. 2 more of this film's cells were dropped for beginning to crystallise. r²SCAN relaxed the cells to zero pressure, though a cube keeps a shear stress of about 1 GPa, and aged them: it put a vacancy (neutral, and +2) or a proton at each O, or a hydride beside each metal atom, relaxed, undid that and relaxed again, and kept any form that was over 0.04 eV lower with no O–O or metal–metal bond. A wider search can still find lower ones. A sputtered or ALD film isn't made so, and its structure may differ.", "known_errors": "An initial-state shift can have the wrong sign beside a defect: in our first 450 or so defects, r²SCAN's hole added 0.4 to 1.0 eV at a hydroxyl, and took 0.3 to 1.0 eV from a metal with trapped electrons, 0.2 ± 0.1 from a hydride's metal and 0.1 ± 0.2 from an O beside a vacancy. Beside a charged defect that was alone, with no free carriers, the shifts would be roughly 0.2 eV higher for each positive charge and lower for each negative one, which can be 100% of them, and that isn't added. The few drawn atoms leave the zero of the shifts with a hole unsure by about 0.04 eV, or 8% of a shift of 0.5 eV. In five defects' cells, a cutoff of 600 eV or four k-points moved r²SCAN's shifts by at most 0.01 eV, or 2% of their mean size. Between gases, such shifts were within about 5% of those of PySCF with all electrons, though each metal had only two or three gases. No larger cell was tried, and no second code has repeated a film.", "lab_check": "Against hydroxyls' measured O 1s shifts in eight crystalline hydroxides and oxyhydroxides, r²SCAN's were 14% (0.16 eV) off on average, mostly too small, which passes our bar of 25%. LAK's and HSE06's were 12% off. In amorphous InGaZnO₄, ZnGa₂O₄ and ZnAl₂O₄, seven separations of O 1s from a metal's line, less the same in that metal's own oxide, were 92% (0.23 eV) off in r²SCAN, which misses that bar, though the sources themselves scatter by 0.1 to 0.3 eV. The shifts of metal–metal bonds in GaSe and InSe had the right sign and were 33% too small, but are too few for a test. No shift at a vacancy or a hydride was checked.", "series": "XPS shifts: added H atoms in amorphous In–Ga–Zn oxide (In:Ga:Zn = 4:2:3)", "cell": {"name": "cell 1, site 120", "atoms_with_no_defect": "In32 Ga16 Zn24 O96", "side_Å": 12.83, "film's_density_g/cm³": 6.04}, "charge": "−1", "hydrogen_is": "H on metal", "atoms_within_4_Å_of_the_defect_or_described_below,_by_their_numbers_in_this_cell,_xyz_in_Å": "H 168: 0.00 0.00 0.00; In 14: 1.08 0.58 -1.33; Zn 64: -2.07 0.68 0.73; O 79: -1.60 -0.83 1.79; O 119: 1.64 -1.50 -1.63; O 109: 2.47 1.16 0.42; O 118: -1.99 1.74 -0.84; In 26: -0.42 -2.02 -1.86; O 82: -2.23 -1.25 -1.12; O 154: -0.42 -0.09 -2.92; Zn 53: 1.97 0.30 2.22; Zn 57: -0.95 -2.56 1.36; O 94: 0.85 2.70 -1.52; O 120: -0.12 -3.34 -0.17; Zn 56: -0.82 3.26 -0.60; O 114: -1.68 1.88 2.33; O 145: 2.40 -1.66 1.94; In 16: -2.51 0.46 -2.50; In 0: 2.69 -2.46 0.02; O 156: 0.63 0.82 3.57; Zn 48: -1.32 0.18 3.51; O 110: 0.25 3.74 1.02; In 1: 2.17 3.34 0.14", "about_this_form": ["This form came from a search for H on metal, which usually isn't the lowest at this charge: in r²SCAN a hydroxyl beside a metal–metal bond is often lower."], "atoms": [{"line": "O 1s of atom 120", "is": "the most changed O within 4 Å", "neighbours_(and_how_many_O_each_metal_has)": "Ga at 1.84 Å (4 O), Zn at 1.91 Å (4 O), In at 2.16 Å (5 O)", "from_the_defect_Å": 3.35, "in_the_perfect_film": "Ga at 1.80 Å (4 O), Zn at 1.89 Å (4 O), In at 2.14 Å (5 O)", "moved_from_there_Å": 0.22, "initial-state_shift_in_r²SCAN_eV": 0.46, "of_which_the_change_from_the_perfect_film_eV": 0.41, "shift_with_the_hole_eV": {"r²SCAN": 0.58, "LAK": 0.61, "HSE06": 0.6}}, {"line": "In 3d of atom 14", "is": "the nearest metal to an H on metal", "neighbours": "O at 2.15, 2.17, 2.27, 2.28 and 2.31 Å; H at 1.80 Å; nearest metal In at 3.04 Å", "from_the_defect_Å": 1.8, "in_the_perfect_film": "O at 2.03, 2.12, 2.20, 2.25, 2.33 and 2.37 Å; nearest metal Ga at 3.03 Å", "moved_from_there_Å": 0.3, "initial-state_shift_in_r²SCAN_eV": 0.04, "of_which_the_change_from_the_perfect_film_eV": 0.06, "shift_with_the_hole_eV": {"r²SCAN": -0.11, "LAK": -0.12, "HSE06": -0.12}}], "other_atoms_within_4_Å": {"columns": "the atom (and its neighbours), its distance from the defect in Å, its initial-state shift in r²SCAN, and the change in that from the perfect film, in eV", "rows": ["Zn 64 (4 O) 2.30 -0.46 0.06", "O 79 (Zn4) 2.54 -0.35 0.03", "O 119 (In4, was In3) 2.76 0.19 0.37", "O 109 (In2Zn2) 2.76 0.28 -0.04", "O 118 (In2Zn2) 2.77 -0.74 -0.40", "In 26 (5 O) 2.78 0.02 0.27", "O 82 (In2Ga) 2.79 -0.11 0.10", "O 154 (In3Zn) 2.95 0.00 0.06", "Zn 53 (4 O) 2.98 0.42 0.08", "Zn 57 (4 O) 3.05 0.15 0.19", "O 94 (In2GaZn) 3.22 0.17 0.07", "Zn 56 (4 O) 3.42 -0.22 -0.04", "O 114 (In2Zn2) 3.43 -0.72 -0.04", "O 145 (In3Zn) 3.50 0.45 0.16", "In 16 (6 O) 3.57 -0.48 -0.20", "In 0 (5 O) 3.64 0.35 0.36", "O 156 (InZn3) 3.72 0.19 0.03", "Zn 48 (5 O) 3.75 -0.14 -0.01", "O 110 (In3Zn) 3.88 0.04 0.07", "In 1 (6 O) 3.99 0.31 0.11"]}, "initial-state_shifts_in_r²SCAN_of_the_cell's_96_O": {"mean_change_from_the_perfect_film_of_the_12_within_4_Å_eV": 0.07, "greatest_eV": {"here": 0.61, "at_the_same_sites_in_the_perfect_film": 0.69}, "number_over_+0.8_eV": {"here": 0, "at_the_same_sites_in_the_perfect_film": 0}}, "rough_addition_to_the_shifts_beside_the_defect_if_it_were_alone,_with_no_background_or_free_carriers,_as_a_point_charge_in_the_film's_calculated_static_permittivity_eV": -0.2, "mean_seconds_for_one_hole_on_16_vCPUs,_with_the_last_two_starting_from_r²SCAN's_orbitals": {"the start in PBEsol": 294, "r²SCAN": 470, "LAK": 996, "HSE06": 4010}, "run_times": ["r²SCAN ground state, with core levels and field gradients, in VASP, 2 runs (168 to 169 atoms): 425 to 600 s each on 16 vCPUs (AMD EPYC, Intel Xeon).", "single points with a core hole in r²SCAN, then LAK, then HSE06, in VASP, 2 runs (169 atoms): 4,991 to 6,553 s each on 16 vCPUs (AMD EPYC, Intel Xeon).", "LAK ground state, with core levels and field gradients, in VASP (169 atoms): 1,196 s on 16 vCPUs (Intel Xeon).", "HSE06 ground state, with core levels and field gradients, in VASP (169 atoms): 3,777 s on 16 vCPUs (AMD EPYC)."]}